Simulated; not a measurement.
{"formula": "Ba3Ce2ThBi6", "space_group": "C2/m", "property": "electric field gradients and quadrupole couplings", "method": {"name": "r²SCAN+rVV10", "program": "dft", "known_error": "In our tests on 74 crystals, none a known magnet or with a U, 83 quadrupole couplings lay typically 10% from the measured ones, but small ones can be far off, and in four salts with nearly degenerate d orbitals Fe's Mössbauer splittings were mostly 1.6 to 3 times too large."}, "notes": ["The gradients are for atoms at rest. Vzz is the tensor's principal value of largest size. A coupling is the size of eQVzz/h, for the isotope's tabulated quadrupole moment Q (Stone, IAEA, INDC(NDS)-0833, 2021, and for Bi arXiv:2503.19488). A site's number counts its element's sites in the structure's order. The gradients are calculated with harder PAW data than usual, which can change the gradients at elements other than Bi by about a tenth.", "Spin–orbit coupling is left out, which can move the gradients at and beside Ce, Th and Bi. In our tests it moved some heavy elements' by next to nothing, and Bi's in Bi₂Se₃ by over half.", "The gradients are those of the magnetic state, whose order, uneven filling of the orbitals or slight distortion can give a site a gradient or an asymmetry that the structure's symmetry forbids. Where it makes a site's atoms differ, the largest is given. An NQR line leaves out the hyperfine field of that order, which would split it.", "The remaining notes are on the crystal's structure and ground state.", "r²SCAN leaves the 4f electron of trivalent Ce at the Fermi level, which can make an insulator a metal. A partly filled 4f shell has several states in r²SCAN, and a calculation can end in one that is up to 0.1 eV per atom above the lowest."], "caution": "Some of these results are doubtful; see the notes after them.", "values": {"sites": {"Ba1": {"Vzz_1e21_V_per_m2": -2.37, "asymmetry": 0.25, "isotope": "137Ba", "quadrupole_coupling_size_MHz": 13.5, "highest_NQR_line_MHz": 6.82}, "Ba2": {"Vzz_1e21_V_per_m2": -2.27, "asymmetry": 0.11, "isotope": "137Ba", "quadrupole_coupling_size_MHz": 12.9, "highest_NQR_line_MHz": 6.48}, "Ce": {"Vzz_1e21_V_per_m2": null}, "Th": {"Vzz_1e21_V_per_m2": 3.7, "asymmetry": 0.01, "isotope": "229Th", "quadrupole_coupling_size_MHz": 278, "highest_NQR_line_MHz": 83.4}, "Bi1": {"Vzz_1e21_V_per_m2": 13.2, "asymmetry": 0.37, "Vzz_axis": "at 51° to its shortest bond (to Ce)", "isotope": "209Bi", "quadrupole_coupling_size_MHz": 135, "highest_NQR_line_MHz": 22.3}, "Bi2": {"Vzz_1e21_V_per_m2": 13.2, "asymmetry": 0.38, "Vzz_axis": "at 50° to its shortest bond (to Ce)", "isotope": "209Bi", "quadrupole_coupling_size_MHz": 135, "highest_NQR_line_MHz": 22.3}}}, "structure": {"cell": {"a": 8.267, "b": 14.316, "c": 8.37, "beta": 109.22}, "sites": [["Ba", "2a", 0, 0, 0], ["Ba", "4g", 0, 0.3336, 0], ["Ce", "4h", 0, 0.1668, 0.5], ["Th", "2d", 0, 0.5, 0.5], ["Bi", "4i", 0.2371, 0, 0.7154], ["Bi", "8j", 0.2392, 0.3327, 0.7155]], "relaxed_in": "r²SCAN+rVV10", "starting_structure": "a calculated one from the Alexandria database"}, "ground_state": {"method": "r²SCAN+rVV10", "program": "dft", "energy_above_hull_meV_per_atom": 58, "magnetic_order": "antiferromagnetic"}, "notes_on_the_results": {"notes": ["In 10²¹ V/m², Vzz comes out as +2.4 (asymmetry 0.04) at Ce. That isn't given as a value, since the f shell may be partly filled, and this calculation can't be relied on for which of its orbitals are filled.", "By Löwdin's projections, Bi1's p orbital along the axis of Vzz holds 1.23 electrons, and the two across it 1.28 each on average; Bi2's p orbital along the axis of Vzz holds 1.23 electrons, and the two across it 1.28 each on average. These counts move charge from anions to cations, so they compare only between sites with like neighbours, and to about 0.03 electron. In our tests an imbalance of under 0.2 electron followed the gradient poorly.", "At Ba1, Ba2 and Th, a coarser mesh of k-points may change the gradient by up to a quarter, or by 0.04 × 10²¹ V/m² where it is small.", "The remaining notes are on the crystal's structure and ground state.", "Only some starts reach its moments, and DFT often gives such a metal moments that the real one lacks, so this one's may not be real.", "Spin–orbit coupling takes the ground state's density of states at the Fermi level from 0.29 to 0.48 per eV per atom."]}, "run_times": {"this_property": ["r²SCAN+rVV10 single point with electric field gradients, 2 runs (12 atoms, spin-polarised, 800 eV cutoff): 16 min (192 k-points) and 89 min (8×8×8 k-mesh) on 16 vCPUs (Intel Xeon).", "r²SCAN+rVV10 single point (12 atoms, 192 k-points, spin-polarised): 6.0 min on 16 vCPUs (Intel Xeon).", "Together these used 30 vCPU-hours."]}}